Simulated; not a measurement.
{"formula": "La2CrTaN5", "space_group": "P2_1", "property": "electric field gradients and quadrupole couplings", "method": {"name": "r²SCAN", "program": "dft", "known_error": "In our tests on 74 crystals, none a known magnet or with a U, 83 quadrupole couplings lay typically 10% from the measured ones, but small ones can be far off, and in four salts with nearly degenerate d orbitals Fe's Mössbauer splittings were mostly 1.6 to 3 times too large."}, "notes": ["The gradients are for atoms at rest. Vzz is the tensor's principal value of largest size. A coupling is the size of eQVzz/h, for the isotope's tabulated quadrupole moment Q (Stone, IAEA, INDC(NDS)-0833, 2021). A site's number counts its element's sites in the structure's order.", "Spin–orbit coupling is left out, which can move the gradients at and beside Ta. In our tests it moved some heavy elements' by next to nothing, and Bi's in Bi₂Se₃ by over half.", "The gradients are those of the magnetic state, whose order, uneven filling of the orbitals or slight distortion can give a site a gradient or an asymmetry that the structure's symmetry forbids. Where it makes a site's atoms differ, the largest is given. An NQR line leaves out the hyperfine field of that order, which would split it.", "The remaining notes are on the crystal's structure and ground state.", "r²SCAN can choose the wrong magnetic order, or give one to a crystal that really has none."], "caution": "Some of these results are doubtful; see the notes after them.", "values": {"sites": {"La1": {"Vzz_1e21_V_per_m2": -16.7, "asymmetry": 0.53, "isotope": "139La", "quadrupole_coupling_size_MHz": 83.3, "highest_NQR_line_MHz": 17.3}, "La2": {"Vzz_1e21_V_per_m2": -4.42, "asymmetry": 0.93, "isotope": "139La", "quadrupole_coupling_size_MHz": 22.0, "highest_NQR_line_MHz": 4.28}, "Cr": {"Vzz_1e21_V_per_m2": -3.46, "asymmetry": 0.5, "isotope": "53Cr", "quadrupole_coupling_size_MHz": 12.5, "highest_NQR_line_MHz": 6.53}, "Ta": {"Vzz_1e21_V_per_m2": -24.2, "asymmetry": 0.44, "isotope": "181Ta", "quadrupole_coupling_size_MHz": 1854, "highest_NQR_line_MHz": 389}, "N1": {"Vzz_1e21_V_per_m2": -0.63, "asymmetry": 0.35, "Vzz_axis": "at 23° to its shortest bond (to Cr)", "isotope": "14N", "quadrupole_coupling_size_MHz": 0.313, "highest_NQR_line_MHz": 0.261}, "N2": {"Vzz_1e21_V_per_m2": 2.33, "asymmetry": 0.69, "Vzz_axis": "at 69° to its shortest bond (to Ta)", "isotope": "14N", "quadrupole_coupling_size_MHz": 1.15, "highest_NQR_line_MHz": 1.06}, "N3": {"Vzz_1e21_V_per_m2": -1.96, "asymmetry": 0.58, "Vzz_axis": "at 87° to its shortest bond (to Cr)", "isotope": "14N", "quadrupole_coupling_size_MHz": 0.968, "highest_NQR_line_MHz": 0.868}, "N4": {"Vzz_1e21_V_per_m2": -2.16, "asymmetry": 0.87, "Vzz_axis": "at 13° to its shortest bond (to Ta)", "isotope": "14N", "quadrupole_coupling_size_MHz": 1.07, "highest_NQR_line_MHz": 1.03}, "N5": {"Vzz_1e21_V_per_m2": -1.14, "asymmetry": 0.66, "Vzz_axis": "at 90° to its shortest bond (to Cr)", "isotope": "14N", "quadrupole_coupling_size_MHz": 0.562, "highest_NQR_line_MHz": 0.514}}}, "structure": {"cell": {"a": 3.346, "b": 10.449, "c": 7.27, "beta": 103.06}, "sites": [["La", "2a", 0.1119, 0, 0.2292], ["La", "2a", 0.1168, 0.6331, 0.268], ["Cr", "2a", 0.4426, 0.7608, 0.9051], ["Ta", "2a", 0.2585, 0.3357, 0.4133], ["N", "2a", 0.0532, 0.3385, 0.0907], ["N", "2a", 0.3101, 0.9685, 0.5836], ["N", "2a", 0.3324, 0.7024, 0.6422], ["N", "2a", 0.3598, 0.3184, 0.6844], ["N", "2a", 0.4894, 0.6068, 0.0022]], "relaxed_in": "r²SCAN", "starting_structure": "a calculated one from the Alexandria database"}, "ground_state": {"method": "r²SCAN", "program": "dft", "energy_above_hull_meV_per_atom": 96, "magnetic_order": "antiferromagnetic"}, "notes_on_the_results": {"notes": ["By Löwdin's projections, N2's p orbital along the axis of Vzz holds 1.35 electrons, and the two across it 1.41 each on average; N3's p orbital along the axis of Vzz holds 1.44 electrons, and the two across it 1.37 each on average; N4's p orbital along the axis of Vzz holds 1.43 electrons, and the two across it 1.35 each on average. These counts move charge from anions to cations, so they compare only between sites with like neighbours, and to about 0.03 electron. In our tests an imbalance of under 0.2 electron followed the gradient poorly.", "Where the asymmetry is near 1, Vzz's sign and axis say little.", "The remaining notes are on the crystal's structure and ground state.", "The crystal's relaxation began in space group Cmc2_1 with 18 atoms in the primitive cell, and didn't keep that symmetry.", "Against the structure on which the magnetic orders were first compared, the lowest one's relaxation strains the crystal by up to 1.5% and shifts atoms by up to 0.17 Å.", "Calculated moments can open a gap as narrow as this crystal's in one that is really a metal, as r²SCAN's do in TaSe₂, though a real gap may also be wider."]}, "run_times": {"this_property": ["r²SCAN single point with electric field gradients (36 atoms, 270 k-points, spin-polarised): 2.3 min on 16 vCPUs (AMD EPYC).", "r²SCAN single point (36 atoms, 270 k-points, spin-polarised): 4.7 min on 16 vCPUs (Intel Xeon).", "Together these used 1.9 vCPU-hours."]}}